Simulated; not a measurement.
{"material": "amorphous Si₀.₉Al₀.₁N₁.₃ on Ga₂AsSb", "family": "amorphous insulators on silicon, germanium and other cubic channels", "design": {"channel": "Ga2AsSb", "host": "Si", "guest": "Al", "share": 0.1, "nitrogen": 1}, "what": "one cell of amorphous Si₀.₉Al₀.₁N₁.₃", "formula": "Al6N74Si51", "method": "Quenched from the melt with the learned potential PET-MAD, which also gave the vibrations, and relaxed with its cell in r²SCAN (our DFT code). The gap with vibrations is from one snapshot, so its difference from the gap at rest is noisy. A gap is at Γ. It passes over one filled level for every 20 anions, and up to as many empty ones that are spread over fewer than ten atoms. The optical permittivity is from r²SCAN in VASP.", "check_against_measurements": {"summary": "This method failed its check, against internal photoemission from one group on 12 channels and photoemission from seven groups on silicon. Between channels, a change in the insulator's conduction edge over the channel's valence edge was 0.68 eV off (root mean square), where 0.5 was allowed and predicting no change gives 0.70. A change of insulator was 0.69 eV off for electrons, against 0.64, and 0.87 for holes, against 0.92. Without silica, both were about twice as far off as predicting no change. Against internal photoemission, the conduction edges of insulators other than silica lay 0.5 eV too low on silicon, on average, and 0.5 eV too high on germanium. Barriers for holes were 0.7 eV too high on average, and Al₂O₃'s and HfO₂'s on silicon 0.9 to 2.3 eV too high. Nine of the alloy channels weren't compared, SiGe among them. The channel's gap, which the barrier for electrons subtracts, is unchecked, as are the density, the permittivity and the bonds.", "properties": {}}, "caveats": ["By our own rule, a cell is partly crystallised if its cations' strongest Bragg peak is over half a perfect crystal's. Glassy ones have 0.15 to 0.4 of it, and some lie between.", "The hybrid's gaps of these glasses can miss those of real films by about 2 eV either way. Silica's is 9.9 eV against a measured 8.9 (Afanas'ev and Stesmans, 2000)."], "quench_ps": 13.8, "partly_crystallised": false, "density_g_cm3": 2.76, "optical_permittivity_zz": 3.82, "gap_ev": {"r2scan": 3.274, "hse06": 4.165, "dielectric_dependent_pbe0": 5.025, "dielectric_dependent_pbe0_with_vibrations": 5.01}, "cations": {"Al": {"anions_around": 3.833, "median_bond_angstrom": 1.882}, "Si": {"anions_around": 3.98, "median_bond_angstrom": 1.736}}, "largest_force_left_ev_angstrom": 0.048, "structure_from_learned_potential": {"lattice_angstrom": [[11.671, 0.0, 0.0], [0.0, 11.671, 0.0], [0.0, 0.0, 11.671]], "sites_fractional": [["N", 0.856, 0.0217, 0.3518], ["Si", 0.0468, 0.0083, 0.9689], ["Si", 0.4059, 0.087, 0.6725], ["Si", 0.8054, 0.2732, 0.8606], ["N", 0.5385, 0.1612, 0.6676], ["N", 0.1425, 0.322, 0.0239], ["N", 0.8501, 0.6073, 0.9447], ["N", 0.5709, 0.6705, 0.2268], ["Si", 0.6137, 0.8248, 0.7829], ["N", 0.971, 0.1986, 0.1659], ["Si", 0.1219, 0.6401, 0.5261], ["N", 0.3103, 0.2515, 0.3741], ["N", 0.7528, 0.4071, 0.4978], ["Si", 0.2407, 0.021, 0.1007], ["N", 0.1213, 0.1403, 0.4312], ["N", 0.9615, 0.0303, 0.8594], ["N", 0.2801, 0.8545, 0.4993], ["Si", 0.0564, 0.8574, 0.1379], ["Si", 0.7505, 0.3606, 0.3592], ["N", 0.3848, 0.5849, 0.7395], ["N", 0.8467, 0.8087, 0.5063], ["N", 0.1765, 0.281, 0.7732], ["Si", 0.8131, 0.657, 0.8054], ["N", 0.1383, 0.6649, 0.8521], ["N", 0.1534, 0.9643, 0.6946], ["Si", 0.4582, 0.4565, 0.6942], ["N", 0.681, 0.6325, 0.5018], ["N", 0.7631, 0.9577, 0.9418], ["Si", 0.2467, 0.9329, 0.8066], ["Si", 0.8136, 0.4847, 0.0192], ["Al", 0.7336, 0.906, 0.0856], ["Si", 0.4006, 0.9289, 0.4628], ["N", 0.9296, 0.6577, 0.7125], ["Si", 0.4633, 0.621, 0.1449], ["Si", 0.6164, 0.6287, 0.6325], ["N", 0.5444, 0.7461, 0.6747], ["Si", 0.0525, 0.4431, 0.5654], ["Si", 0.9164, 0.5311, 0.3617], ["N", 0.6048, 0.3039, 0.1354], ["Si", 0.125, 0.2169, 0.1312], ["N", 0.2496, 0.6896, 0.3017], ["N", 0.2702, 0.6273, 0.5156], ["Si", 0.9687, 0.3412, 0.2007], ["Si", 0.6356, 0.4959, 0.4712], ["Si", 0.023, 0.3784, 0.9641], ["N", 0.1568, 0.9013, 0.9254], ["N", 0.1488, 0.1038, 0.0128], ["Si", 0.363, 0.145, 0.2804], ["N", 0.6279, 0.9708, 0.753], ["Si", 0.5576, 0.0275, 0.1225], ["N", 0.9757, 0.9694, 0.1039], ["N", 0.1942, 0.8904, 0.1706], ["N", 0.8839, 0.4019, 0.3071], ["Si", 0.2434, 0.2907, 0.6453], ["N", 0.3021, 0.1626, 0.602], ["Si", 0.2822, 0.546, 0.6402], ["Si", 0.6033, 0.0295, 0.6193], ["Si", 0.3181, 0.7363, 0.418], ["Si", 0.1666, 0.2827, 0.3716], ["Si", 0.7653, 0.719, 0.4267], ["N", 0.6931, 0.1794, 0.8564], ["Si", 0.6381, 0.1864, 0.2163], ["N", 0.8319, 0.6357, 0.3257], ["N", 0.7177, 0.2211, 0.3356], ["N", 0.1339, 0.3274, 0.5243], ["N", 0.0336, 0.4505, 0.8394], ["N", 0.63, 0.4451, 0.3306], ["N", 0.7455, 0.318, 0.7129], ["N", 0.4976, 0.7925, 0.8779], ["Si", 0.2008, 0.8462, 0.6205], ["Si", 0.0262, 0.3014, 0.7617], ["N", 0.9462, 0.2649, 0.8823], ["N", 0.3719, 0.7237, 0.0952], ["Si", 0.4122, 0.0844, 0.9422], ["N", 0.4763, 0.4815, 0.1152], ["Al", 0.7325, 0.6538, 0.1958], ["N", 0.2995, 0.8133, 0.7336], ["N", 0.7018, 0.5739, 0.7455], ["N", 0.3833, 0.2287, 0.9648], ["N", 0.9366, 0.422, 0.0761], ["N", 0.0159, 0.1598, 0.6718], ["N", 0.5469, 0.3803, 0.7872], ["N", 0.9529, 0.3817, 0.6465], ["N", 0.249, 0.1381, 0.188], ["N", 0.7067, 0.0664, 0.1558], ["Si", 0.0864, 0.7705, 0.9238], ["N", 0.1084, 0.3369, 0.2539], ["Si", 0.0276, 0.1916, 0.5324], ["N", 0.543, 0.5049, 0.5853], ["Si", 0.6849, 0.4417, 0.7935], ["Si", 0.938, 0.7864, 0.6252], ["N", 0.1296, 0.5418, 0.6478], ["N", 0.7535, 0.788, 0.7984], ["N", 0.3335, 0.405, 0.6366], ["Al", 0.885, 0.0713, 0.198], ["N", 0.5498, 0.0462, 0.9744], ["N", 0.3508, 0.0417, 0.3863], ["N", 0.499, 0.1232, 0.2198], ["N", 0.4497, 0.8159, 0.3783], ["N", 0.0442, 0.7267, 0.0814], ["Si", 0.8979, 0.7244, 0.0224], ["Si", 0.0177, 0.0221, 0.7241], ["Al", 0.4538, 0.846, 0.0204], ["N", 0.3638, 0.981, 0.0396], ["Si", 0.6101, 0.4431, 0.1811], ["N", 0.7212, 0.5164, 0.1247], ["Al", 0.2271, 0.2416, 0.9204], ["Si", 0.2682, 0.1338, 0.4628], ["Si", 0.7907, 0.1286, 0.4277], ["N", 0.0799, 0.7693, 0.5731], ["N", 0.8818, 0.2193, 0.5], ["N", 0.9202, 0.9131, 0.6952], ["Si", 0.6638, 0.0394, 0.8822], ["Si", 0.4202, 0.7312, 0.7618], ["N", 0.4668, 0.9819, 0.5825], ["N", 0.0226, 0.5446, 0.4587], ["Si", 0.2683, 0.764, 0.1869], ["N", 0.7077, 0.0332, 0.5132], ["Si", 0.5637, 0.8072, 0.2829], ["Si", 0.7799, 0.924, 0.4329], ["Si", 0.8304, 0.3284, 0.5909], ["N", 0.5648, 0.8826, 0.1453], ["Al", 0.4711, 0.3271, 0.0511], ["Si", 0.6127, 0.2483, 0.7518], ["N", 0.9447, 0.8089, 0.9142], ["N", 0.3535, 0.0442, 0.8095], ["Si", 0.0513, 0.5819, 0.7792], ["Si", 0.8612, 0.9026, 0.8389], ["N", 0.692, 0.8291, 0.3556], ["N", 0.8, 0.77, 0.1174], ["N", 0.7523, 0.4, 0.9151]]}, "structure_after_r2scan": {"lattice_angstrom": [[11.507, 0.098, -0.011], [0.098, 11.893, 0.09], [-0.011, 0.09, 11.567]], "sites_fractional": [["N", 0.863, 0.0211, 0.3579], ["Si", 0.0617, 0.0088, 0.9739], ["Si", 0.4042, 0.084, 0.6732], ["Si", 0.8078, 0.2695, 0.8612], ["N", 0.54, 0.1515, 0.6727], ["N", 0.1462, 0.3226, 0.0239], ["N", 0.8416, 0.5997, 0.9371], ["N", 0.5646, 0.6722, 0.2268], ["Si", 0.613, 0.8186, 0.7933], ["N", 0.9789, 0.2015, 0.1715], ["Si", 0.1196, 0.6432, 0.5237], ["N", 0.3167, 0.2554, 0.3779], ["N", 0.7485, 0.4057, 0.4961], ["Si", 0.2462, 0.0271, 0.1154], ["N", 0.125, 0.1496, 0.4287], ["N", 0.9757, 0.0317, 0.8619], ["N", 0.2747, 0.8577, 0.4932], ["Si", 0.0722, 0.8707, 0.1493], ["Si", 0.7475, 0.356, 0.3579], ["N", 0.3864, 0.5837, 0.7394], ["N", 0.8415, 0.8073, 0.5102], ["N", 0.1758, 0.2835, 0.7706], ["Si", 0.8072, 0.6388, 0.7961], ["N", 0.136, 0.6656, 0.8589], ["N", 0.1536, 0.9612, 0.6912], ["Si", 0.4578, 0.456, 0.6904], ["N", 0.678, 0.6317, 0.4934], ["N", 0.7712, 0.9557, 0.9437], ["Si", 0.2465, 0.9268, 0.8056], ["Si", 0.8107, 0.482, 0.0171], ["Al", 0.7274, 0.9207, 0.096], ["Si", 0.3988, 0.9287, 0.463], ["N", 0.927, 0.6591, 0.7117], ["Si", 0.453, 0.6186, 0.1505], ["Si", 0.6121, 0.6265, 0.6247], ["N", 0.5502, 0.7427, 0.6803], ["Si", 0.0525, 0.4475, 0.5644], ["Si", 0.9137, 0.5316, 0.3576], ["N", 0.6035, 0.3009, 0.1313], ["Si", 0.1307, 0.2215, 0.1344], ["N", 0.2502, 0.6888, 0.299], ["N", 0.2702, 0.6341, 0.5167], ["Si", 0.9703, 0.3423, 0.2034], ["Si", 0.6325, 0.4966, 0.4645], ["Si", 0.0234, 0.3787, 0.9659], ["N", 0.1636, 0.8981, 0.9288], ["N", 0.1586, 0.1059, 0.0154], ["Si", 0.3704, 0.1521, 0.2857], ["N", 0.6349, 0.9598, 0.7556], ["Si", 0.5126, 0.021, 0.1147], ["N", 0.9837, 0.9724, 0.1062], ["N", 0.2079, 0.9052, 0.1894], ["N", 0.8821, 0.4028, 0.3077], ["Si", 0.2436, 0.2948, 0.6424], ["N", 0.3033, 0.1667, 0.6041], ["Si", 0.2817, 0.5493, 0.6386], ["Si", 0.6034, 0.0219, 0.6228], ["Si", 0.3161, 0.7407, 0.4125], ["Si", 0.171, 0.2893, 0.373], ["Si", 0.7648, 0.7205, 0.4226], ["N", 0.7002, 0.1726, 0.853], ["Si", 0.6458, 0.1774, 0.2057], ["N", 0.8304, 0.6384, 0.3195], ["N", 0.7163, 0.219, 0.3332], ["N", 0.1351, 0.3323, 0.5238], ["N", 0.0319, 0.4525, 0.8397], ["N", 0.6254, 0.4416, 0.3271], ["N", 0.7472, 0.3128, 0.7115], ["N", 0.4908, 0.7913, 0.8801], ["Si", 0.1992, 0.8446, 0.6172], ["Si", 0.0267, 0.3129, 0.7639], ["N", 0.9505, 0.2653, 0.8828], ["N", 0.3642, 0.72, 0.0923], ["Si", 0.4137, 0.088, 0.9343], ["N", 0.4706, 0.4807, 0.1171], ["Al", 0.7258, 0.6512, 0.189], ["N", 0.2992, 0.8103, 0.7308], ["N", 0.7008, 0.5617, 0.7324], ["N", 0.3861, 0.2289, 0.9559], ["N", 0.9348, 0.4195, 0.0766], ["N", 0.0167, 0.156, 0.6687], ["N", 0.5465, 0.3741, 0.7793], ["N", 0.952, 0.3834, 0.6443], ["N", 0.2568, 0.148, 0.1909], ["N", 0.7303, 0.0688, 0.156], ["Si", 0.0915, 0.7643, 0.9444], ["N", 0.1125, 0.3436, 0.2539], ["Si", 0.0271, 0.1918, 0.5304], ["N", 0.5359, 0.5096, 0.5771], ["Si", 0.6847, 0.4335, 0.7877], ["Si", 0.936, 0.7874, 0.6292], ["N", 0.1275, 0.5453, 0.648], ["N", 0.7446, 0.7637, 0.8376], ["N", 0.3312, 0.4088, 0.635], ["Al", 0.8919, 0.0742, 0.1986], ["N", 0.553, 0.0485, 0.9714], ["N", 0.358, 0.0477, 0.3899], ["N", 0.5026, 0.122, 0.2177], ["N", 0.4495, 0.8175, 0.3802], ["N", 0.1048, 0.741, 0.0994], ["Si", 0.8245, 0.7395, 0.974], ["Si", 0.0192, 0.0224, 0.7202], ["Al", 0.4477, 0.8351, 0.0249], ["N", 0.3745, 0.991, 0.0499], ["Si", 0.6067, 0.438, 0.1776], ["N", 0.7161, 0.5147, 0.1215], ["Al", 0.2272, 0.2422, 0.9187], ["Si", 0.2718, 0.1377, 0.4644], ["Si", 0.7909, 0.1271, 0.4276], ["N", 0.0768, 0.77, 0.5728], ["N", 0.8801, 0.2206, 0.498], ["N", 0.9187, 0.9101, 0.705], ["Si", 0.6695, 0.0355, 0.8813], ["Si", 0.4197, 0.7274, 0.7625], ["N", 0.4645, 0.9791, 0.5857], ["N", 0.0218, 0.5474, 0.4559], ["Si", 0.242, 0.7523, 0.1716], ["N", 0.7069, 0.0314, 0.5139], ["Si", 0.5608, 0.8077, 0.281], ["Si", 0.7797, 0.9246, 0.4327], ["Si", 0.8302, 0.3279, 0.588], ["N", 0.5591, 0.8875, 0.1472], ["Al", 0.4672, 0.328, 0.048], ["Si", 0.6146, 0.2422, 0.7498], ["N", 0.9481, 0.8064, 0.9323], ["N", 0.3509, 0.0387, 0.8096], ["Si", 0.0522, 0.5846, 0.7845], ["Si", 0.8854, 0.9153, 0.8547], ["N", 0.6925, 0.8325, 0.3523], ["N", 0.7733, 0.771, 0.1037], ["N", 0.7518, 0.3952, 0.9131]]}, "run_times": ["r²SCAN and HSE06 on the channel's crystal in our DFT code (8 atoms): 91 s on 16 vCPUs (AMD EPYC).", "melt, quench and vibrations of the glass with PET-MAD, 6 runs (131 atoms): 1,105 to 1,220 s each on 4 vCPUs (Intel Xeon).", "r²SCAN relaxation of the glass in our DFT code, 6 runs (131 atoms): 86 to 969 s each on 16 vCPUs (AMD EPYC, Intel Xeon).", "levels of the glass in our DFT code, once with HSE06 and twice with dielectric-dependent PBE0, 6 runs (131 atoms): 149 to 343 s each on 16 vCPUs (AMD EPYC, Intel Xeon).", "melt and quench of the insulator on the channel with PET-MAD, 10 runs (280 atoms): 1,093 to 2,059 s each on 16 vCPUs (AMD EPYC).", "r²SCAN relaxation of the stack in our DFT code, 10 runs (280 atoms): 195 to 522 s each on 16 vCPUs (AMD EPYC, Intel Xeon)."]}